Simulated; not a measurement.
{"formula": "BaRh2GaP", "space_group": "I4mm", "property": "optical response and colour of a metal", "method": {"name": "r²SCAN", "program": "dft", "known_error": "In our tests on 21 metals, its reflectance near 633 nm missed the measured one by 4 percentage points in the median, but by 19 to 28 in copper, TiN and AuAl₂, and in an earlier test by 38 in VN."}, "notes": ["The spectrum is that of independent particles, without local fields or spin–orbit coupling. The free electrons' damping isn't calculated, but taken as 0.1 eV. The transitions between bands are smeared by 0.1 eV, and their lifetimes, which would smooth peaks and dips, are left out.", "A reflectance is a flat surface's at normal incidence, and the colour is that of its mirror reflection in daylight. They and ε are means over polarisations. The film is free-standing and has that mean ε, and the sunlight is AM1.5G. The sphere is far smaller than the wavelength, and a value for a range is a mean over photon energy. The dip is the lowest clear local minimum from 390 to 750 nm, and its place is only rough.", "The lowest plasmon is taken as the first energy at which ε₁ rises through zero with an ε₂ under 2, or under 5 if that zero is sharp. The strongest peak of energy loss can lie far higher. Over 8 eV ε₁ often grazes zero, so the plasmon can be many eV wide, and another zero could have counted. Its energy hasn't been tested against measurement."], "values": {"unscreened_plasma_energy_of_free_electrons_eV": 3.01, "least_unscreened_plasma_energy_over_polarisations_eV": 2.59, "polarisation_of_plasmon_and_onset": "along c", "lowest_plasmon_eV": 11.17, "interband_onset_eV": null, "reflectance_percent": {"450 nm": 40, "550 nm": 45, "633 nm": 50, "650 nm": 52}, "permittivity_at_633_nm": {"ε1": 0.14, "ε2": 14}, "dip_in_reflectance": {"wavelength_nm": 440, "reflectance_percent": 40}, "interband_ε2": {"0.5 eV": 23, "0.75 eV": 26, "1 eV": 19, "1.25 eV": 18, "1.5 eV": 19, "2 eV": 13, "3 eV": 12, "5 eV": 4.7}, "colour_CIELAB": {"L*": 73, "a*": 3, "b*": 4, "C*": 5}, "sunlight_absorbed_by_an_opaque_piece_percent": 51, "daylight_through_a_10_nm_film_percent": 33, "width_of_hyperbolic_range_eV": 0.0, "absorption_of_a_small_sphere_in_water_um2_per_um3": {"400 to 700 nm": 18, "700 to 1350 nm": 6.0}, "mean_interband_ε2_from_800_to_2500_nm": 21}, "structure": {"cell": {"a": 4.093, "c": 12.366}, "sites": [["Ba", "2a", 0, 0, 0], ["Rh", "4b", 0, 0.5, 0.2313], ["Ga", "2a", 0, 0, 0.3424], ["P", "2a", 0, 0, 0.6454]], "relaxed_in": "r²SCAN", "starting_structure": "a calculated one from the Open Quantum Materials Database"}, "ground_state": {"method": "r²SCAN", "program": "dft", "energy_above_hull_meV_per_atom": 0, "magnetic_order": "none"}, "notes_on_the_results": {"notes": ["The free electrons' plasma energy is 3.01 eV (2.6 across c and 3.7 along c). The plasmon is given for light polarised along c, where the crystal conducts best. That polarisation's ε₁ first rises through zero at 1.22 eV, but with an ε₂ of 15 that is too damped to count as a plasmon. The lowest zero that is sharp, or has little loss, is the plasmon at 11.17 eV.", "Up to 8 eV, the mean ε₂ of the transitions between bands has local peaks of 26 at 0.7 eV, 22 at 1.6 eV and 5.7 at 5.9 eV. For light polarised along c, the ε₂ of the transitions between bands is already over 1 at 0.3 eV, the lowest energy that is looked at, so no onset is given. A clear window, in which it stays under 1 just above the plasmon, is looked for only where the plasmon lies under 5 eV.", "At 633 nm, by axis, ε is 2.5 + 16i across c and −4.7 + 10i along c. Depending on the polarisation, it reflects 48% across c and 54% along c, a contrast of 6 points.", "Between 0.5 and 5 eV, a small sphere of it in water absorbs with its most prominent peak at 4.68 eV, where its cross-section for each volume is 71 μm² per μm³ and ε is −1.2 + 5.2i for the polarisation that absorbs most. The sphere's plasmon needs ε₁ near −3.5 and a small ε₂.", "From 3.10 eV to 5.27 eV, ε₁ is negative for one polarisation and positive for another, and that is the widest of several such stretches. But to count as hyperbolic it has to be larger in size than ε₂ in both, and no such range is 0.05 eV wide. Within that stretch it comes nearest at 3.64 eV, where ε is −3.8 + 8.1i across c and 2.9 + 6.5i along c."]}, "run_times": {"this_property": ["r²SCAN single point with independent-particle optics (5 atoms, 576 k-points, 78 bands, k·p interpolation between the k-points): 41 s on 4 vCPUs (AMD EPYC)."]}}